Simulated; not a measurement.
{"formula": "LaRhSi", "space_group": "P2_13", "property": "phonon-limited electrical resistivity", "method": {"name": "Harmonic phonons and their coupling to the electrons by linear response in r²SCAN, without spin–orbit coupling, and then the Boltzmann equation, whose result our own script scales to the converged plasma energy", "program": "dft", "known_error": "In our tests it gave 0.35 to 1.6 times the measured resistivities of 37 compounds, and typically 0.85 times."}, "notes": ["The mesh of phonons stands for a supercell 11 Å wide. The electrons' smearing of 0.4 eV, with which the phonons were calculated, can hide a weak charge-density wave. For the sums over the Fermi surface, the phonons and their coupling were interpolated onto a much denser mesh.", "The wire is a square one along an edge of the cubic cell, whose walls scatter every electron diffusely. Wires in other directions may differ: in our two tests on cubic metals, they gave up to 7% more in NiAl, and about twice as much in ReO₃.", "In our tests on 20 superconductors, λ in r²SCAN was typically 1.5 times the value inferred from experiment."], "caution": "Some of these results are doubtful; see the notes after them.", "values": {"resistivity_300K_microohm_cm": 73, "resistivity_rise_300K_percent_per_K": 0.36, "resistivity_77K_microohm_cm": 14, "resistivity_of_8nm_wire_along_best_of_three_axes_300K_microohm_cm": 120, "current_weighted_mean_free_path_300K_nm": 5.7, "drude_lifetime_300K_fs": 13, "electronic_thermal_conductivity_by_wiedemann_franz_300K_W_per_m_K": 10, "plasma_energy_eV": 2.2, "root_mean_square_fermi_speed_1e6_m_per_s": 0.38, "states_of_both_spins_at_fermi_level_per_eV_per_atom": 0.29, "electron_phonon_coupling_lambda": 0.32, "transport_electron_phonon_coupling": 0.31, "phonon_energy_below_which_half_of_the_transport_coupling_lies_meV": 11, "phonon_energy_below_which_half_of_the_resistivity_at_77K_lies_meV": 9.1}, "structure": {"cell": {"a": 6.392}, "sites": [["La", "4a", 0.1119, 0.1119, 0.1119], ["Rh", "4a", 0.8282, 0.8282, 0.8282], ["Si", "4a", 0.4094, 0.4094, 0.4094]], "relaxed_in": "r²SCAN", "starting_structure": "a calculated one from the Materials Project"}, "ground_state": {"method": "r²SCAN", "program": "dft", "energy_above_hull_meV_per_atom": 0, "magnetic_order": "none"}, "notes_on_the_results": {"notes": ["In μΩ cm, the resistivity is 1207 times the transport coupling, λ_tr, over the square of the plasma energy in eV, times 0.96 for how fully 300 K excites the phonons, and times 1.01 for the rest: the current favours the states that scatter least, and the bands change within kT of the Fermi level. The rise with temperature and the value at 77 K are by Ziman's formula, which at 77 K lay 10 to 80% above the full Boltzmann equation in our tests.", "The mean free path isn't scaled to the converged plasma energy, and its convergence with the mesh for the Fermi surface wasn't checked. With an eighth of the points on the mesh for the Fermi surface, the resistivity comes out within 1%, and the wire's differs by 10%. The full mesh's density of states is within 3% of the converged one. The phonons' own mesh wasn't refined. At q = (0.5, 0, 0) and q = (0.5, 0.5, 0.5) in the reciprocal axes of the cell that is given, where a distortion would double the primitive cell, the phonons are merely interpolated, so an instability there could be missed."]}, "run_times": {"this_property": ["r²SCAN single point, 2 runs (12 atoms): 10 s (32 k-points) and 37 s (432 k-points) on 4 vCPUs (AMD EPYC).", "r²SCAN relaxation (12 atoms, 128 k-points, 2 steps): 20 s on 4 vCPUs (AMD EPYC).", "r²SCAN DFPT electron–phonon coupling with its ground state, Boltzmann resistivity and Eliashberg equations (12 atoms, 108 k-points, 4-point q-mesh, 2,048-point fine k- and q-mesh): 42 min on 16 vCPUs (AMD EPYC).", "Together these used 11 vCPU-hours."]}}